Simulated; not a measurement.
{"formula": "Ga4AlSb5", "space_group": "R3m", "property": "point defect", "of": {"defect": "Sb vacancy", "site": ["Sb", "3a", 0, 0, 0.2503]}, "method": {"name": "DD-RSH-CAM supercell at one k-point, with the atoms held where r²SCAN+rVV10 left them after a search in PBEsol, and corrected for its size", "program": "Our DFT code for the hybrid's energies, with VASP 6.6.1 for the search and the defect's orbitals, our DFT code for the band gap and the permittivities, and pydefect 0.10.1 for the correction", "known_error": "Seven anion vacancies' levels were 0.2 eV from measured ones on average. Those checks against measurement, and any on this hybrid's levels in the notes, took its energies from VASP, and weren't repeated with our DFT code's, which are used here."}, "notes": ["The remaining notes are on the crystal's structure and ground state.", "Without spin–orbit coupling, a narrow gap in r²SCAN+rVV10 of a compound of Sb, Te, Hg or Tl can be too wide as well as too narrow.", "With spin–orbit coupling a gap in r²SCAN+rVV10 is usually too narrow, so it needn't be nearer the real one than the gap without."], "caution": "Some of these results are doubtful; see the notes after them.", "structure": {"cell": {"a": 4.325, "c": 52.961}, "sites": [["Ga", "3a", 0, 0, 0], ["Ga", "3a", 0, 0, 0.2004], ["Ga", "3a", 0, 0, 0.3998], ["Ga", "3a", 0, 0, 0.6002], ["Al", "3a", 0, 0, 0.8], ["Sb", "3a", 0, 0, 0.0499], ["Sb", "3a", 0, 0, 0.2503], ["Sb", "3a", 0, 0, 0.4498], ["Sb", "3a", 0, 0, 0.6501], ["Sb", "3a", 0, 0, 0.8504]], "relaxed_in": "r²SCAN+rVV10", "starting_structure": "a guess, made by putting other elements into another crystal's structure, and relaxing or resizing it with learned potentials"}, "values": {"host_band_gap_eV": 1.07, "stable_charges": [1, -1, -3], "transition_levels": [{"charges": "+1/-1", "above_valence_band_eV": 0.27, "below_conduction_band_eV": 0.8}, {"charges": "-1/-3", "above_valence_band_eV": 0.6, "below_conduction_band_eV": 0.47}]}, "ground_state": {"method": "r²SCAN+rVV10", "program": "our DFT code", "energy_above_hull_meV_per_atom": 1, "magnetic_order": "none"}, "notes_on_the_results": {"notes": ["Charges from +3 to −3 were calculated, in a supercell of 70 atoms whose images lie 11.4 Å apart. There, at one mean-value k-point, away from Γ, VASP relaxed 24 defect structures with PBEsol, and then, with r²SCAN+rVV10, the best at each charge that the defect held. A relaxation stops, often at its first step in the second functional, once it is predicted to gain under 4 meV more in the first or 8 meV in the second, and that gain is counted. One that runs out of steps may have up to 50 meV left. The size correction (after Kumagai and Oba) uses a static permittivity of 15.0 to 15.2 by axis. Of three sites it is on the one that is lowest at a charge of +3, by 0.00 and 0.12 eV in PBEsol. Its other charges were started only there, and on another site its levels may differ. Of the five sites that Sb has, only three were calculated.", "VASP then ran DD-RSH-CAM on six of the defect's structures and on the perfect cell, with the atoms held. Those are the states that were stable in r²SCAN or might become so, and the hybrid hasn't tested any other charge. The valence-band top is the perfect cell's highest level, moved by r²SCAN's step from its k-point to the true top, and the gap of 1.1 eV is DD-RSH-CAM's by our DFT code. These values leave out spin–orbit coupling, which narrows the ground state's gap by 0.21 eV. DD-RSH-CAM's share of exact exchange falls from 100% at short range to 7% at long range, which is the inverse of the crystal's electronic permittivity, and is half way between at 0.4 Å. Our DFT code then ran each of VASP's DD-RSH-CAM supercells again, with its own PAW files, starting from VASP's spins, and sought no other spin. The hybrid's energies and forces, the potentials for its size corrections and the perfect cell's levels are all our DFT code's. VASP's runs give only the shapes and heights of the defect's orbitals, which decide whether a state counts, and the atoms' shares of the spin.", "As the Fermi level rises through the gap, the defect's charge goes from +1 to −1, then −3. (+1/−1) lies 0.27 eV above the valence-band top and 0.80 eV below the conduction-band bottom. It takes more than one electron at once (negative U), and there the charge 0 lies 0.26 eV higher by a hydrogen-like estimate. (−1/−3) lies 0.60 eV above the valence-band top and 0.47 eV below the conduction-band bottom. It takes more than one electron at once (negative U), and there the charge −2 lies 0.12 eV higher.", "Counting from the valence-band top, the study from r²SCAN+rVV10's energies, in HSE06's gap of 1.0 eV, has (+1/−1) at 0.25 eV; (−1/−3) at 0.33 eV. That puts (+1/−1) 0.71 eV and (−1/−3) 0.63 eV below HSE06's conduction-band bottom.", "At a charge of +1, its 4 nearest Ga (at first 2.64 Å away) move by up to 0.5 Å outwards and 0.6 Å inwards. At a charge of −1, its 4 nearest Ga (at first 2.64 Å away) move about 0.55 Å inwards. At a charge of −3, one Ga atom nearby moves 2.9 Å, into the empty site, and then has 3 Ga at 2.44 Å.", "At a charge of −3 it has in effect become Ga on Sb's site beside a vacancy of Ga. No barrier to that change was calculated, so a plain vacancy may persist, with other levels. Only the nearest neighbours are listed, so longer bonds may be left out."]}, "run_times": {"this_property": ["Our DFT code, r²SCAN DFPT permittivity and Born charges with their ground state (10 atoms, 169 k-points, further k-points of its own for the field's response): 2.5 min on 16 vCPUs (AMD EPYC).", "Our DFT code, RPA@r²SCAN dielectric matrix at one q-point with its ground state (10 atoms, 4 k-points, 1,193 empty bands, 150 eV screening cutoff): 26 s on 16 vCPUs (AMD EPYC).", "Our DFT code, DD-RSH-CAM single point (10 atoms, 64 k-points): 78 s on 16 vCPUs (AMD EPYC).", "Our DFT code, DD-RSH-CAM's screened stand-in single point with band energies (10 atoms, 64 k-points, bands at 2 k-points): 2.0 min on 16 vCPUs (AMD EPYC).", "Our DFT code, r²SCAN single point, 2 runs (10 atoms): 9 s (49 k-points) and 15 s (169 k-points) on 4 vCPUs (AMD EPYC).", "Our DFT code, r²SCAN single point with band energies, 3 runs (10 atoms, 100 k-points): from 14 s (bands at 7 k-points) to 27 s (bands at 55 k-points) on 4 vCPUs (AMD EPYC), summing to 57 s.", "Our DFT code, HSE06 single point with band energies (10 atoms, 64 k-points, bands at 2 k-points): 2.0 min on 16 vCPUs (AMD EPYC).", "Our DFT code, r²SCAN DFPT Γ-point phonons, permittivity and Born charges with their ground state (10 atoms, 169 k-points, further k-points of its own for the field's response): 4.4 min on 16 vCPUs (AMD EPYC).", "pydefect, finite-size charge corrections, 37 runs: 2 to 5 s each on 4 vCPUs, summing to 89 s.", "Our DFT code, DD-RSH-CAM single point of a supercell, 7 runs (1 k-point): from 2.2 min (70 atoms) to 21 min (69 atoms, spin-polarised) on 4 vCPUs (Intel Xeon), summing to 67 min.", "Its runs, timed or not, include those on the perfect crystal, and the semilocal search for the defect's structures."]}}